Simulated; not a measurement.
{"formula": "(NH4)2SnP4O13", "space_group": "P-1", "property": "orbital make-up of the electronic states", "method": {"name": "r²SCAN+rVV10, with Löwdin's projections of the states", "program": "our DFT code", "known_error": "In our tests on 61 crystals, our DFT code and VASP agreed within 0.05 eV on a centre and 1 point on a share nine times in ten, but another choice of orbitals often changes a share by 10 to 60% of itself, and typically moves a centre by 0.1 eV, or by 0.3 for an early metal's d and 0.7 for a metal's p."}, "notes": ["Our DFT code projects the states on free atoms' orbitals, made orthogonal by Löwdin's method, and our own script averages over energy, so counts and shares are approximate.", "A shell's centre is the mean energy of the middle 80% of its filled states, over all its element's atoms, and its marks are the means around their 10% and 90% points. Its count includes its share of the bonds, so a formally empty shell has one too.", "What a shell has below the lowest energy that is counted, as in the 2s bands of N, O and F, is left out, so its count can be short.", "Energies are from the valence-band top, and states are counted down to −12 eV, or −17 for Sn 5s. A shell may have gaps between its marks, so its centre is a mean and needn't be a level. Weight in a distant band can pull a mark far out, and the centre too.", "The shares of the highest filled and the lowest empty state are means over any states that are degenerate with them. Those within 0.3 eV can differ, since a flatter band nearby can outweigh that state.", "The rest of the states lies in shells that aren't named, such as most elements' outer s, or in no orbital, as between the atoms.", "These states are calculated without spin–orbit coupling, which would split Sn 5p.", "The remaining notes are on the crystal's structure and ground state.", "The gap in r²SCAN+rVV10 is typically 20 to 30% too narrow, by our tests."], "structure": {"cell": {"a": 5.07, "b": 7.996, "c": 14.896, "alpha": 83.94, "beta": 84.12, "gamma": 80.18}, "sites": [["N", "2i", 0.1869, 0.2314, -0.0041], ["N", "2i", 0.2388, 0.1613, 0.4687], ["H", "2i", 0.0055, 0.7176, 0.9802], ["H", "2i", 0.2062, 0.2401, 0.4111], ["H", "2i", 0.0683, 0.1804, 0.5131], ["H", "2i", 0.1983, 0.2199, 0.928], ["H", "2i", 0.2438, 0.1123, 0.0293], ["H", "2i", 0.3272, 0.3033, 0.0081], ["H", "2i", 0.2679, 0.0365, 0.4528], ["H", "2i", 0.4046, 0.1831, 0.4974], ["Sn", "2i", 0.0422, 0.4407, 0.7417], ["P", "2i", 0.1805, 0.8279, 0.7118], ["P", "2i", 0.1839, 0.9146, 0.1893], ["P", "2i", 0.3905, 0.7219, 0.3583], ["P", "2i", 0.4721, 0.5955, 0.8473], ["O", "2i", 0.0278, 0.2019, 0.8041], ["O", "2i", 0.0266, 0.1002, 0.207], ["O", "2i", 0.0585, 0.6816, 0.6826], ["O", "2i", 0.2471, 0.5765, 0.3394], ["O", "2i", 0.2224, 0.4597, 0.1575], ["O", "2i", 0.2409, 0.9584, 0.6398], ["O", "2i", 0.2866, 0.8048, 0.4428], ["O", "2i", 0.3416, 0.4498, 0.8205], ["O", "2i", 0.308, 0.343, 0.6424], ["O", "2i", 0.3587, 0.6635, 0.9342], ["O", "2i", 0.3502, 0.9298, 0.103], ["O", "2i", 0.3582, 0.8646, 0.2731], ["O", "2i", 0.4362, 0.7453, 0.7636]], "relaxed_in": "r²SCAN+rVV10", "starting_structure": "a calculated one from the Materials Project"}, "values": {"filled_shells": {"N 2p": {"electrons_per_atom": 4.2, "centre_eV": -6.07, "lower_mark_eV": -6.6, "upper_mark_eV": -3.9}, "H 1s": {"electrons_per_atom": 0.5, "centre_eV": -6.19, "lower_mark_eV": -6.7, "upper_mark_eV": -5.5}, "Sn 5s": {"electrons_per_atom": 0.6, "centre_eV": -8.14, "lower_mark_eV": -9.5, "upper_mark_eV": -3.5}, "Sn 5p": {"electrons_per_atom": 0.9, "centre_eV": -5.62, "lower_mark_eV": -7.5, "upper_mark_eV": -2.1}, "P 3p": {"electrons_per_atom": 1.1, "centre_eV": -5.3, "lower_mark_eV": -9.5, "upper_mark_eV": -1.5}, "O 2p": {"electrons_per_atom": 5.0, "centre_eV": -2.66, "lower_mark_eV": -7.1, "upper_mark_eV": -0.3}}, "shares_within_0.3_eV_of_the_valence_band_top_percent": {"O 2p": 96, "N 2p": 1, "P 3p": 1, "the rest": 2}, "shares_within_0.3_eV_of_the_conduction_band_bottom_percent": {"Sn 5s": 42, "O 2p": 18, "H 1s": 4, "P 3p": 3, "the rest": 32}, "shares_of_the_highest_filled_state_percent": {"O 2p": 96, "N 2p": 1, "P 3p": 1, "the rest": 2}, "shares_of_the_lowest_empty_state_percent": {"Sn 5s": 39, "O 2p": 15, "H 1s": 7, "P 3p": 2, "the rest": 36}}, "ground_state": {"method": "r²SCAN+rVV10", "program": "our DFT code", "energy_above_hull_meV_per_atom": 0, "magnetic_order": "none"}, "run_times": {"this_property": ["Our DFT code, r²SCAN+rVV10 single point with density of states (56 atoms, 60 k-points, 308-point k-mesh for the density of states): 2.6 min on 16 vCPUs (AMD EPYC)."]}}